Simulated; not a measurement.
{"formula": "AgBiPdF6", "space_group": "P4_2nm", "property": "altermagnetism and spin splitting", "method": {"name": "r²SCAN", "program": "dft", "known_error": "Its classing of a given order agreed with a second analysis for all 137 antiferromagnets in our tests, so it is as sure as the calculated order and structure."}, "notes": ["The values leave out spin–orbit coupling.", "The remaining notes are on the crystal's structure and ground state.", "With spin–orbit coupling a gap in r²SCAN is usually too narrow, so it needn't be nearer the real one than the gap without.", "r²SCAN can choose the wrong magnetic order, or give one to a crystal that really has none."], "caution": "The crystal's structure or ground state is in some doubt; see the notes after the results.", "structure": {"cell": {"a": 5.253, "c": 10.773}, "sites": [["Ag", "2a", 0, 0, 0], ["Bi", "2a", 0, 0, 0.332], ["Pd", "2a", 0, 0, 0.666], ["F", "4c", 0.1822, 0.1822, 0.5055], ["F", "4c", 0.1962, 0.1962, 0.817], ["F", "4c", 0.207, 0.207, 0.1793]], "relaxed_in": "r²SCAN", "starting_structure": "a calculated one from the Alexandria database"}, "values": {"is_altermagnet": false, "largest_spin_moment_within_a_sphere_μB": 1.41, "best_other_order_less_best_altermagnet_meV_per_magnetic_atom": -5.4}, "ground_state": {"method": "r²SCAN", "program": "dft", "energy_above_hull_meV_per_atom": 78, "magnetic_order": "antiferromagnetic"}, "notes_on_the_results": {"notes": ["In the calculated order, spins are opposed in all of the Pd–Pd pairs at 5.25 Å and in half at 6.54 Å. The real crystal's pattern can be another.", "It isn't an altermagnet, since a translation takes one spin's atoms to the other's, which makes the two spins' bands the same at every k-point. Of the orders that were searched, the best altermagnet lies 5.4 meV per Pd higher. That compares the best order of each sort on the structure and k-points of the search's rougher runs, and so leaves out what each gains by relaxing.", "The remaining notes are on the crystal's structure and ground state.", "The ground state's band edges weren't searched for again with spin–orbit coupling, so its gap with that may be too wide.", "Without a U, the gap in r²SCAN of a compound with moments on an open d shell can be several times too narrow."]}}